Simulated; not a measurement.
{"formula": "CeO2", "space_group": "Fm-3m", "property": "the optical frequencies, with the atoms that move in each", "method": {"name": "lattice dynamics at Γ, starting from the crystal as relaxed in r²SCAN0", "program": "our DFT code", "run_in": "r²SCAN0", "as_run": ["Our DFT code calculated the vibrations at Γ by perturbation theory in r²SCAN0, for the relaxed crystal."], "in_general": "The harmonic frequencies at the zone centre of the primitive cell are calculated in the ground state's own method and magnetic order, for a metal or an insulator. They leave out the longitudinal shift, anharmonicity and the rest of the zone, so they can't show that a crystal is stable. Against 15 or more crystals' measurements, r²SCAN's and HSE06's highest frequency was typically 2 or 3% off, more if soft. Our DFT code gives the force constants, or VASP the forces on displaced atoms, from which our own scripts take them. The scripts impose the crystal's symmetry and the acoustic sum rule, and find the modes."}, "notes": ["Our DFT code calculated the vibrations at Γ by perturbation theory in r²SCAN0, for the relaxed crystal."], "structure": {"cell": {"a": 5.389}, "sites": [["Ce", "4a", 0, 0, 0], ["O", "8c", 0.25, 0.25, 0.25]], "relaxed_in": "r²SCAN0", "starting_structure": "a measured one from the Crystallography Open Database"}, "values": {"lowest_optical_vibration_at_Γ_in_cm⁻¹": 272, "highest_vibration_at_Γ_without_the_longitudinal_shift_in_cm⁻¹": 462}, "notes_on_the_results": {"notes": ["Optical vibrations at Γ in cm⁻¹, each with the element that has the largest share of its kinetic energy: 272 (×3, 81% O), 462 (×3, 100% O). In a polar crystal these are the transverse frequencies.", "Each element's frequency in cm⁻¹, if one of its atoms moved in every primitive cell, all in step, with the other atoms held, as a root mean square over sites and directions: Ce 117 and O 370. That leaves out the forces between an atom and its own copies, the nearest 3.8 Å away, so an atom that moved alone could be far faster. The root mean square of all the frequencies at Γ, with the three acoustic ones as zero, is 309 cm⁻¹."]}, "run_times": {"this_calculation": ["Our DFT code, r²SCAN0 DFPT Γ-point phonons with their ground state (3 atoms, 7×7×7 k-mesh): 31 s on 16 vCPUs (AMD EPYC)."]}}